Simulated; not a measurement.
{"formula": "Zn2GeF6", "space_group": "P-31m", "property": "Seebeck coefficient against doping and temperature", "of": {"carriers": "holes"}, "method": {"name": "Boltzmann equation at a constant relaxation time, on r²SCAN's bands with spin–orbit coupling", "program": "The DFT code and BoltzTraP2 26.3.1", "known_error": "In our only tests with gaps over 1 eV in r²SCAN, on three oxides and TiCoSb, whose gaps reach 2.2 eV, it fell short of all 14 measured coefficients, typically by a third."}, "notes": ["BoltzTraP2 interpolated the bands from 109 k-points that symmetry leaves distinct, and misses further points near the edges by about 1 meV.", "Each mass is that of one parabolic band with as many holes and the same conductivity or Seebeck coefficient.", "The values without an axis are for grains of all orientations side by side.", "While one sign of carrier conducts, the coefficient depends on how the relaxation time changes with energy, and not on its length. The second set of values has scattering in proportion to the density of states, which in doped crystals missed measurements by more, nearly always falling short, and sometimes had the wrong sign.", "Doping only moves the Fermi level in the static crystal's bands, which is crude at 10²¹ per cm³. Phonon drag and polarons are left out, and whether the crystal can be so doped or so heated isn't calculated.", "The remaining notes are on the crystal's structure and ground state.", "The gap of a halide in r²SCAN is typically 25 to 35% too narrow, by our tests."], "caution": "Some of these results are doubtful; see the notes after them.", "values": {"net_doping_per_cm3": [1e+18, 1e+19, 1e+20, 1e+21], "seebeck_coefficient_microvolt_per_K": {"300 K": [574, 377, 190, 63], "600 K": [674, 476, 282, 121], "900 K": [735, 537, 341, 164]}, "seebeck_coefficient_with_scattering_by_density_of_states_microvolt_per_K": {"300 K": [516, 320, 140, 21], "600 K": [607, 409, 216, 55], "900 K": [663, 465, 269, 96]}, "seebeck_coefficient_by_axis_microvolt_per_K": {"a": {"300 K": [574, 377, 190, 63], "600 K": [673, 475, 282, 120], "900 K": [734, 536, 340, 162]}, "c": {"300 K": [574, 376, 190, 63], "600 K": [674, 476, 282, 123], "900 K": [737, 539, 343, 166]}}, "conductivity_over_relaxation_time_1e18_per_ohm_m_s": {"300 K": [0.023, 0.23, 2.3, 19], "600 K": [0.021, 0.21, 2.0, 17], "900 K": [0.018, 0.18, 1.8, 16]}, "conductivity_over_relaxation_time_by_axis_1e18_per_ohm_m_s": {"a": {"300 K": [0.022, 0.22, 2.1, 18], "600 K": [0.019, 0.19, 1.9, 16], "900 K": [0.017, 0.17, 1.6, 15]}, "c": {"300 K": [0.026, 0.26, 2.5, 21], "600 K": [0.023, 0.23, 2.3, 20], "900 K": [0.02, 0.2, 2.0, 18]}}, "fermi_level_below_the_valence_band_top_eV": {"300 K": [-0.11, -0.05, 0.02, 0.17], "600 K": [-0.27, -0.15, -0.03, 0.15], "900 K": [-0.47, -0.29, -0.11, 0.11]}, "conductivity_mass_in_electron_masses": {"300 K": [1.2, 1.2, 1.3, 1.5], "600 K": [1.4, 1.4, 1.4, 1.6], "900 K": [1.6, 1.6, 1.6, 1.8]}, "seebeck_mass_in_electron_masses": {"300 K": [1.9, 1.9, 1.9, 2.1], "600 K": [2.0, 2.0, 2.0, 2.3], "900 K": [2.2, 2.2, 2.2, 2.3]}, "highest_power_factor_over_relaxation_time_1e10_W_per_m_K2_s": {"300 K": 8.8, "600 K": 26, "900 K": 42}, "doping_at_that_power_factor_per_cm3": {"300 K": 2e+20, "600 K": 9e+20, "900 K": 1e+21}, "seebeck_coefficient_at_that_power_factor_microvolt_per_K": {"300 K": 129, "600 K": 127, "900 K": 164}, "gap_of_these_bands_eV": 3.85}, "structure": {"cell": {"a": 5.279, "c": 4.768}, "sites": [["Zn", "2c", "1/3", "2/3", 0], ["Ge", "1b", 0, 0, 0.5], ["F", "6k", 0.351, 0, 0.2282]], "relaxed_in": "r²SCAN", "starting_structure": "a calculated one from the Alexandria database"}, "ground_state": {"method": "r²SCAN", "program": "dft", "energy_above_hull_meV_per_atom": 108, "magnetic_order": "none"}, "notes_on_the_results": {"notes": ["The bands have a gap of 3.85 eV, against a gap of 3.86 eV without spin–orbit coupling.", "Within 0.3 eV of their top, the valence bands have maxima at a point near k = (0.67, −0.33, 0.21) (2 valleys). Here k is in the reciprocal axes of the conventional cell. Valleys with a barrier of under 15 meV between them count as one.", "The highest power factor is sought among the dopings of 10¹⁷ to 10²¹ per cm³ that give the coefficient the carriers' own sign, and leave the Fermi level within 0.5 eV of the gap. At 900 K it is still rising at one of those limits."]}, "run_times": {"this_property": ["r²SCAN+SOC single point with band energies, 2 runs (9 atoms, 96 k-points): 8 s (bands at 52 k-points) and 10 s (bands at 97 k-points) on 16 vCPUs (Intel Xeon).", "BoltzTraP2, band interpolation and Boltzmann transport (9 atoms, 3 bands, 109 irreducible k-points): 3 s on 4 vCPUs (AMD EPYC).", "BoltzTraP2, band interpolation and search for valleys (9 atoms, 3 bands, 109 irreducible k-points): 2 s on 4 vCPUs (AMD EPYC).", "Together these used 5.1 vCPU-minutes."]}}